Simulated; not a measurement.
{"formula": "Ti2FeRh2CuAl2", "space_group": "P-4m2", "property": "magnetic ground state among collinear orders", "method": {"name": "r²SCAN", "program": "dft", "known_error": "On metals of V to Ni other than oxides and halides in our tests, it told rightly whether a magnet has a net moment or is an antiferromagnet in 82 of 96, made strong magnets' net moments 14% too large on average, and gave moments to 13 of 22 that have no magnetic order. Its competing phases and elements may have used any of our builds. Put on one zero, their energies agreed within 0.13 meV per atom in nine of ten, but about one magnetic run in fifty ended in another state."}, "notes": ["The moments are spins alone, and a site's is that within a sphere whose radius is about 0.4 of its atom's shortest bond.", "A label such as Rh2 counts that element's sites, in the structure's order.", "r²SCAN puts the magnetic metals Cr, Fe and Co too low in energy beside many of their compounds, so one that has been made can seem unstable, most of all where that element is among its competing phases.", "Plain r²SCAN's moments in the antiferromagnetic metals that we tested were about right where the measured ones are large, but 1 to 2 μB too high where those are about 2 μB or less. Plain r²SCAN also gives moments, small or large, to many metals that have no magnetic order."], "caution": "Some of these results are doubtful; see the notes after them.", "structure": {"cell": {"a": 4.24, "c": 6.038}, "sites": [["Ti", "2g", 0, 0.5, 0.2414], ["Fe", "1a", 0, 0, 0], ["Rh", "1b", 0.5, 0.5, 0], ["Rh", "1d", 0, 0, 0.5], ["Cu", "1c", 0.5, 0.5, 0.5], ["Al", "2g", 0, 0.5, 0.7509]], "relaxed_in": "r²SCAN", "starting_structure": "a calculated one from the Open Quantum Materials Database"}, "values": {"magnetic_order": "antiferromagnetic", "kind_of_order_is_decided_in_this_method": true, "net_moment_μB_per_formula_unit": 0.0, "site_moments_μB": {"Fe": [1.78, -1.78], "Rh2": [0.11, -0.11]}, "list_of_orders": [{"order": "the ground state's order (spins opposed in all of the Fe–Fe pairs at 4.23 Å and none at 6.04 Å)", "energy_meV_per_magnetic_atom": -39}, {"order": "spins opposed in all of the Fe–Fe pairs at 4.23 Å and all at 6.04 Å", "energy_meV_per_magnetic_atom": -28}, {"order": "spins opposed in all of the Fe–Fe pairs at 4.23 Å and half at 6.04 Å", "energy_meV_per_magnetic_atom": -25}, {"order": "parallel spins (1.2 μB on Fe)", "energy_meV_per_magnetic_atom": 0}]}, "ground_state": {"method": "r²SCAN", "program": "dft", "energy_above_hull_meV_per_atom": 12}, "notes_on_the_results": {"notes": ["By their coarse meshes of k-points, the list's energies can be several meV off.", "Spins are opposed in all of the Fe–Fe pairs at 4.24 Å and in none at 6.00 Å. The spins form alternating (110) layers, 3.0 Å apart.", "This is the lowest state found from 13 collinear starts. The list's distances and energies, per Fe, are from rougher runs with fewer k-points, on the structure relaxed from parallel spins. With the two compared states relaxed and with the full k-points, this state lies 46 meV per Fe below parallel spins. The list leaves out further states, from +3.6 up."]}}